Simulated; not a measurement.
{"formula": "Mn2FeTi3(PO4)6", "space_group": "R3", "property": "orbital make-up of the electronic states", "method": {"name": "r²SCAN+U (U = 1.7 eV on Mn, 2.5 eV on Fe and 1.4 eV on Ti), with Löwdin's projections of the states", "program": "our DFT code", "known_error": "In our tests on eleven compounds of Cr to Ni, VASP's U, which acts on other orbitals than our DFT code's, gave the d states 1 to 9 points more of the valence edge, in one made the lowest empty state another band's, and moved the d states' centre up by up to 0.4 eV and the anion's p down by up to 0.6 in the five where those were compared, while another choice of orbitals often changes a share by 10 to 60% of itself."}, "notes": ["Our DFT code projects the states on free atoms' orbitals, made orthogonal by Löwdin's method, and our own script averages over energy, so counts and shares are approximate.", "A shell's centre is the mean energy of the middle 80% of its filled states, over all its element's atoms, and its marks are the means around their 10% and 90% points. Its count includes its share of the bonds, so a formally empty shell has one too.", "What a shell has below the lowest energy that is counted, as in the 2s bands of N, O and F, is left out, so its count can be short.", "Energies are from the valence-band top, and states are counted down to −12 eV. A shell may have gaps between its marks, so its centre is a mean and needn't be a level. Weight in a distant band can pull a mark far out, and the centre too.", "The U lowers the filled states of the shell that it acts on and raises the empty ones, so these figures depend on its size.", "The shares of the highest filled and the lowest empty state are means over any states that are degenerate with them. Those within 0.3 eV can differ, since a flatter band nearby can outweigh that state.", "The rest of the states lies in shells that aren't named, such as most elements' outer s, or in no orbital, as between the atoms. Most metals' empty p shells aren't projected on, so their neighbours' counts and shares take in part of that weight.", "The remaining notes are on the crystal's structure and ground state.", "In our tests on oxides, the gap in r²SCAN with a U missed measured ones by 0.5 eV on average, and was about as often too wide as too narrow.", "r²SCAN+U can choose the wrong magnetic order, or give one to a crystal that really has none."], "caution": "The crystal's structure or ground state is in some doubt; see the notes after the results.", "values": {"filled_shells": {"Mn 3d": {"electrons_per_atom": 5.1, "centre_eV": -4.0, "lower_mark_eV": -6.4, "upper_mark_eV": -2.3}, "Fe 3d": {"electrons_per_atom": 6.1, "centre_eV": -3.45, "lower_mark_eV": -6.8, "upper_mark_eV": -0.4}, "Ti 3d": {"electrons_per_atom": 1.9, "centre_eV": -6.53, "lower_mark_eV": -9.8, "upper_mark_eV": -3.7}, "P 3p": {"electrons_per_atom": 1.0, "centre_eV": -7.71, "lower_mark_eV": -9.0, "upper_mark_eV": -4.7}, "O 2p": {"electrons_per_atom": 5.0, "centre_eV": -5.49, "lower_mark_eV": -9.1, "upper_mark_eV": -3.0}}, "shares_within_0.3_eV_of_the_valence_band_top_percent": {"Fe 3d": 88, "Ti 3d": 4, "O 2p": 4, "Mn 3d": 1, "the rest": 3}, "shares_within_0.3_eV_of_the_conduction_band_bottom_percent": {"Ti 3d": 82, "O 2p": 11, "P 3p": 2, "Fe 3d": 1, "the rest": 4}, "shares_of_the_highest_filled_state_percent": {"Fe 3d": 88, "O 2p": 4, "Ti 3d": 4, "Mn 3d": 1, "the rest": 3}, "shares_of_the_lowest_empty_state_percent": {"Ti 3d": 82, "O 2p": 8, "Fe 3d": 2, "P 3p": 1, "the rest": 5}, "other_spins_edge_below_the_valence_band_top_eV": 1.7, "other_spins_edge_above_the_conduction_band_bottom_eV": 0.01, "top_and_bottom_have_opposite_spins": false}, "structure": {"cell": {"a": 8.612, "c": 20.881}, "sites": [["Mn", "3a", 0, 0, 0.0012], ["Mn", "3a", 0, 0, 0.4967], ["Fe", "3a", 0, 0, 0.1398], ["Ti", "3a", 0, 0, 0.3481], ["Ti", "3a", 0, 0, 0.6421], ["Ti", "3a", 0, 0, 0.8529], ["P", "9b", 0.0372, 0.3693, 0.9105], ["P", "9b", 0.0455, 0.6734, 0.4127], ["O", "9b", 0.0008, 0.1885, 0.3033], ["O", "9b", -0.0068, 0.807, 0.8069], ["O", "9b", 0.0079, 0.2136, 0.1824], ["O", "9b", 0.0245, 0.1842, 0.9185], ["O", "9b", 0.0216, 0.8393, 0.4177], ["O", "9b", 0.1647, 0.6961, 0.3548], ["O", "9b", 0.1631, 0.6974, 0.7365], ["O", "9b", 0.1596, 0.4914, 0.245]], "relaxed_in": "r²SCAN+U (U = 1.7 eV on Mn, 2.5 eV on Fe and 1.4 eV on Ti)", "starting_structure": "a calculated one from the Materials Project"}, "ground_state": {"method": "r²SCAN+U", "program": "our DFT code", "energy_above_hull_meV_per_atom": 13, "magnetic_order": "ferromagnetic", "kind_of_order_is_decided_in_this_method": false}, "notes_on_the_results": {"notes": ["The remaining notes are on the crystal's structure and ground state.", "The magnetic order is undecided, since the lowest states are too close to rank with confidence.", "The electrons with a U may settle in several states, and this is the lowest that a search found in this cell."]}, "run_times": {"this_property": ["Our DFT code, r²SCAN+U single point with density of states (36 atoms, 4×4×4 k-mesh, 8×8×8 k-mesh for the density of states, spin-polarised): 4.5 min on 16 vCPUs (AMD EPYC)."]}}